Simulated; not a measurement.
{"formula": "BaMg2Ge2", "space_group": "I4/mmm", "property": "plasma frequency and Fermi velocity", "method": {"name": "r²SCAN", "program": "The DFT code and BoltzTraP2 26.3.1", "known_error": "In our tests on 28 metals, its plasma frequencies missed the measured ones by 13% in the median and were mostly too high, most of all in the magnets Fe and FeSn, at 1.7 and 2.6 times the measured."}, "notes": ["BoltzTraP2 interpolated the bands from 387 irreducible k-points. The sums over the Fermi surface are at 300 K, without spin–orbit coupling. The plasma frequency is Drude's, unscreened. All electrons are taken to have one mean free path λ, which isn't calculated. Correlations that make electrons heavier are left out."], "caution": "The crystal's structure or ground state is in some doubt; see the notes after the results.", "structure": {"cell": {"a": 4.667, "c": 11.348}, "sites": [["Ba", "2a", 0, 0, 0], ["Mg", "4d", 0, 0.5, 0.25], ["Ge", "4e", 0, 0, 0.3839]], "relaxed_in": "r²SCAN", "starting_structure": "a measured one from the Crystallography Open Database"}, "values": {"plasma_frequency_eV": 1.95, "rms_fermi_velocity_1e5_m_per_s": 4.64, "resistivity_times_mean_free_path_1e-16_ohm_m2": 63.3, "lowest_plasma_frequency_eV": 1.93, "highest_plasma_frequency_eV": 1.98, "resistivity_times_mean_free_path_along_best_axis_1e-16_ohm_m2": 59.9, "resistivity_times_mean_free_path_along_worst_axis_1e-16_ohm_m2": 65.1}, "ground_state": {"method": "r²SCAN", "program": "dft", "energy_above_hull_meV_per_atom": 0, "magnetic_order": "none"}, "notes_on_the_results": {"notes": ["The plasma frequency is 1.93 eV in the ab plane and 1.98 along c, with a root mean square of 1.95.", "The resistivity times λ is 65.1 × 10⁻¹⁶ Ω m² in the ab plane and 59.9 along c, with a harmonic mean of 63.3.", "The remaining notes are on the crystal's structure and ground state.", "Learned potentials relaxed some other structures of this formula and put them higher, and DFT didn't calculate them, so one may still be lower."]}, "run_times": {"this_property": ["r²SCAN single point with band energies, 4 runs (5 atoms, 400 k-points): from 4 s (bands at 65 k-points) to 12 s (bands at 320 k-points) on 4 vCPUs (AMD EPYC), summing to 34 s.", "r²SCAN single point with band energies (5 atoms, 400 k-points, bands at 387 k-points): 6 s on 16 vCPUs (AMD EPYC).", "BoltzTraP2, band interpolation and Boltzmann transport, 3 runs (5 atoms, 5 bands): from 3 s (65 irreducible k-points) to 4 s (387 irreducible k-points) on 4 vCPUs (AMD EPYC), summing to 10 s.", "Together these used 4.5 vCPU-minutes."]}}